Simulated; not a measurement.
{"material": "amorphous Al₂Si₂O₇ on monolayer MoS₂", "family": "amorphous insulators on monolayer channels", "design": {"channel": "MoS2", "host": "Al", "guest": "Si", "share": 0.5, "nitrogen": 0}, "what": "one periodic stack of amorphous Al₂Si₂O₇ and monolayer MoS₂, with two interfaces", "formula": "Al24Mo12H8O88S24Si24", "method": "A stack is periodic, with one perfect trigonal prismatic sheet of 12 formula units between the two faces of a film of the insulator. The film was melted and quenched alone by the learned potential PET-MAD, with every mass set to 25 u, and four hydrogens on each face, which extra anions balance (two H₂O in an oxide). Restraints kept it within 21 Å, the anions apart, and each hydrogen on an anion near its face. That potential, with D3's dispersion, laid the sheet on the film and set the stack's height. Then r²SCAN+rVV10 relaxed its atoms for up to about eight steps at Γ, and r²SCAN at one other k-point lined up the sheet and the film's middle by the potentials at their atoms. The insulator's edges are medians over 6 cells of the glass alone, which PET-MAD quenched and r²SCAN relaxed. They are from PBE0 with 1/ε∞ of exact exchange, in one snapshot of PET-MAD's zero-point and 300 K vibrations. The sheet is cut from the 2H crystal, as r²SCAN+rVV10 relaxes that. Its edges are the free sheet's in HSE06, each moved as spin–orbit coupling moves r²SCAN's. The code is our DFT code, but for the crystal, the spin–orbit shifts and the glass's ε∞, which are VASP's.", "check_against_measurements": {"summary": "This method failed its check, against 20 barriers for holes by photoemission on MoS₂ and WS₂ of one or more layers. A change of insulator was 1.31 eV off (root mean square), where 0.5 was allowed and predicting no change gives 1.28. The values were 1.0 eV off, and the worst, one each of TiO₂ and ZnO, 2.5 eV. Three changes of channel on silica were 0.95 eV off, against 0.57. Six conduction edges by internal photoemission were from 0.4 eV too low to 1.4 eV too high. These figures are from before hydrogen was tethered to the anions in the melt. The channel's gap, which the barrier for electrons subtracts, is unchecked, as are the density, the permittivity and the bonds.", "properties": {}}, "caveats": ["The barriers rest on the dipoles of the film's faces, which the potential and the assumed amount of hydrogen set, and the standard errors leave that out. The potential feels no long-range field, and nothing keeps a film unpolarised. So a stack's barriers are for the film's middle, between faces whose own can differ by 2 eV. An insulator that is grown on a sheet may meet it quite differently, and its screening of the sheet's gap isn't included.", "A stack has a gap if r²SCAN gives it over 0.3 eV at its one k-point. The others are averaged in, and the mean is unsound if they are the majority.", "By our own rule, a cell is partly crystallised if its cations' strongest Bragg peak is over half a perfect crystal's. Glassy ones have 0.15 to 0.4 of it, and some lie between.", "The hybrid's gaps of these glasses can miss those of real films by about 2 eV either way. Silica's is 9.9 eV against a measured 8.9 (Afanas'ev and Stesmans, 2000).", "The quick quench leaves defects in some films, such as molecules of water, or silicon with under four anions."], "against_photoemission": "This very pair wasn't compared. In the check's Al₂O₃ on monolayer MoS₂, the insulator's conduction edge over the channel's valence edge is 0.31 eV above one group's measured value, and the barrier for holes is 0.61 eV below one group's measured value. In the check's Al₂O₃ on multilayer MoS₂, the barrier for holes is within 0.1 eV of the median of 2 series of measurements (whose values span 0.0 eV). In the check's SiO₂ on monolayer MoS₂, the insulator's conduction edge over the channel's valence edge is 1.41 eV above one group's measured value. In the check's SiO₂ on multilayer MoS₂, the insulator's conduction edge over the channel's valence edge is 0.97 eV above one group's measured value. In the check's Al₀.₅₇Hf₀.₄₃O₁.₇₂ on multilayer MoS₂, the barrier for holes is 0.18 eV below one group's measured value. In the check's Al₀.₇₁Hf₀.₂₉O₁.₆₅ on multilayer MoS₂, the barrier for holes is 0.25 eV below one group's measured value. This design may miss by another amount.", "this_stack": {"electron_barrier_ev": 3.033, "hole_barrier_ev": 3.433, "r2scan_gap_at_one_k_point_ev": 2.122}, "mean_of_all_stacks": {"electron_barrier_ev": 2.692, "hole_barrier_ev": 3.774, "percent_with_a_gap": 100.0}, "partly_crystallised": false, "strongest_bragg_peak_of_the_cations": 0.189, "closest_pair_across_without_hydrogen": {"atoms": "S–O", "angstrom": 2.92}, "hydrogens_on_no_anion": 0, "oxygens_with_two_or_more_hydrogens": 0, "silicons_with_under_four_anions": 0, "quench_ps": 14.1, "structure_from_learned_potential": {"lattice_angstrom": [[11.0, 0.0, 0.0], [-5.5, 9.526, 0.0], [0.0, 0.0, 26.602]], "sites_fractional": [["Mo", 0.1521, 0.6536, 0.0589], ["S", 0.8203, 0.3217, 0.0007], ["S", 0.8204, 0.321, 0.118], ["Mo", 0.3192, 0.9867, 0.0583], ["S", 0.9856, 0.6528, 0.0003], ["S", 0.9868, 0.655, 0.1175], ["Mo", 0.1519, 0.1542, 0.0583], ["S", 0.8183, 0.8205, 0.0005], ["S", 0.8205, 0.8218, 0.1176], ["Mo", 0.3185, 0.4887, 0.059], ["S", 0.985, 0.1541, 0.0003], ["S", 0.9866, 0.1545, 0.1174], ["Mo", 0.4861, 0.8217, 0.0594], ["S", 0.1518, 0.4873, 0.0004], ["S", 0.1521, 0.4877, 0.1176], ["Mo", 0.4854, 0.3206, 0.0595], ["S", 0.1517, 0.9861, 0.9999], ["S", 0.1507, 0.9853, 0.1155], ["Mo", 0.6528, 0.655, 0.0598], ["S", 0.3206, 0.3231, 0.0008], ["S", 0.3183, 0.3222, 0.1168], ["Mo", 0.8197, 0.9877, 0.0591], ["S", 0.4857, 0.6558, 0.0014], ["S", 0.4851, 0.6549, 0.1179], ["Mo", 0.6536, 0.1548, 0.059], ["S", 0.3197, 0.8202, 0.0004], ["S", 0.3188, 0.8213, 0.1173], ["Mo", 0.8212, 0.4875, 0.0597], ["S", 0.4866, 0.1551, 0.0005], ["S", 0.4848, 0.1533, 0.1172], ["Mo", 0.9845, 0.8187, 0.0583], ["S", 0.6538, 0.4869, 0.0024], ["S", 0.6529, 0.4873, 0.1181], ["Mo", 0.986, 0.3208, 0.0591], ["S", 0.653, 0.9877, 0.0007], ["S", 0.6534, 0.9884, 0.1176], ["O", 0.5544, 0.0691, 0.3971], ["O", 0.9388, 0.3013, 0.2489], ["O", 0.9402, 0.7475, 0.8747], ["O", 0.8652, 0.2719, 0.5251], ["Al", 0.3147, 0.8186, 0.6606], ["O", 0.0121, 0.1833, 0.6263], ["O", 0.2571, 0.9528, 0.6631], ["Si", 0.6813, 0.1891, 0.6687], ["O", 0.1998, 0.6811, 0.6198], ["O", 0.07, 0.9911, 0.8131], ["Al", 0.8676, 0.0005, 0.4034], ["O", 0.0585, 0.0766, 0.4076], ["O", 0.6044, 0.104, 0.5486], ["Al", 0.404, 0.1765, 0.4946], ["O", 0.2149, 0.6968, 0.712], ["Si", 0.3859, 0.4415, 0.6753], ["O", 0.0283, 0.3007, 0.3393], ["O", 0.3589, 0.6679, 0.5479], ["O", 0.5899, 0.9207, 0.2664], ["O", 0.7602, 0.2291, 0.8565], ["Al", 0.4813, 0.6531, 0.5104], ["O", 0.8164, 0.041, 0.4584], ["O", 0.2862, 0.1586, 0.2083], ["Si", 0.7651, 0.1515, 0.5629], ["O", 0.6975, 0.7786, 0.3182], ["Si", 0.4017, 0.5189, 0.4023], ["Si", 0.1687, 0.2335, 0.4356], ["O", 0.4762, 0.8365, 0.6766], ["O", 0.3456, 0.7943, 0.4143], ["Al", 0.9079, 0.0028, 0.618], ["Al", 0.7683, 0.6224, 0.8691], ["Si", 0.0742, 0.8881, 0.6611], ["Si", 0.2658, 0.4247, 0.7842], ["Al", 0.6553, 0.4899, 0.4963], ["O", 0.0204, 0.4251, 0.6477], ["Al", 0.1018, 0.1502, 0.8454], ["O", 0.7801, 0.0141, 0.8117], ["O", 0.2149, 0.1564, 0.8913], ["Al", 0.0352, 0.6569, 0.4854], ["O", 0.0837, 0.2912, 0.467], ["Al", 0.8778, 0.7683, 0.4613], ["Al", 0.6904, 0.8375, 0.802], ["O", 0.6022, 0.8299, 0.5003], ["O", 0.9821, 0.5237, 0.7354], ["O", 0.6478, 0.0909, 0.7158], ["Si", 0.8535, 0.1793, 0.8244], ["O", 0.5315, 0.7755, 0.8422], ["O", 0.1821, 0.5142, 0.7872], ["O", 0.6109, 0.6056, 0.9055], ["O", 0.8893, 0.2688, 0.7709], ["Si", 0.7086, 0.6839, 0.3605], ["O", 0.517, 0.2012, 0.8349], ["Si", 0.7068, 0.1556, 0.37], ["O", 0.922, 0.4677, 0.3221], ["O", 0.1691, 0.2606, 0.2694], ["O", 0.3843, 0.1347, 0.5582], ["Si", 0.6793, 0.3153, 0.8413], ["Al", 0.5181, 0.6103, 0.8515], ["O", 0.1203, 0.7271, 0.8021], ["O", 0.8106, 0.808, 0.405], ["Al", 0.5198, 0.1828, 0.2808], ["Al", 0.5454, 0.9207, 0.7355], ["Al", 0.1776, 0.9898, 0.4315], ["Al", 0.1605, 0.0821, 0.7577], ["O", 0.4007, 0.0006, 0.2822], ["O", 0.8384, 0.5986, 0.4815], ["O", 0.9063, 0.0622, 0.2814], ["O", 0.8652, 0.8652, 0.5081], ["O", 0.2422, 0.157, 0.468], ["Al", 0.8181, 0.3548, 0.264], ["O", 0.2681, 0.963, 0.8543], ["Al", 0.058, 0.5914, 0.6667], ["O", 0.6459, 0.2555, 0.23], ["O", 0.4465, 0.9229, 0.7853], ["Si", 0.0113, 0.2299, 0.2819], ["O", 0.1776, 0.2462, 0.7851], ["Si", 0.8399, 0.3733, 0.7471], ["O", 0.2633, 0.7586, 0.3217], ["O", 0.3588, 0.5973, 0.3599], ["Al", 0.4026, 0.0459, 0.8054], ["Al", 0.3715, 0.1334, 0.6841], ["Si", 0.136, 0.6238, 0.7646], ["O", 0.3524, 0.4652, 0.7335], ["O", 0.0074, 0.7212, 0.666], ["O", 0.6784, 0.2133, 0.3163], ["O", 0.714, 0.4456, 0.8773], ["O", 0.1173, 0.39, 0.5594], ["O", 0.9905, 0.213, 0.8568], ["O", 0.3537, 0.0126, 0.4631], ["O", 0.3911, 0.2955, 0.6745], ["O", 0.3644, 0.4681, 0.8335], ["O", 0.5241, 0.5879, 0.6619], ["O", 0.0538, 0.8143, 0.449], ["O", 0.7888, 0.6025, 0.3433], ["O", 0.8311, 0.5209, 0.2509], ["Si", 0.0973, 0.3507, 0.6199], ["Si", 0.2678, 0.6744, 0.3689], ["O", 0.023, 0.9362, 0.613], ["O", 0.8378, 0.2934, 0.3968], ["O", 0.3867, 0.5632, 0.4572], ["O", 0.8053, 0.0257, 0.5584], ["O", 0.1116, 0.5461, 0.3888], ["Si", 0.2586, 0.1766, 0.2684], ["Si", 0.4687, 0.0688, 0.5825], ["O", 0.7553, 0.8866, 0.6473], ["O", 0.0673, 0.9805, 0.708], ["Al", 0.2135, 0.893, 0.3108], ["O", 0.2565, 0.4184, 0.6406], ["O", 0.0353, 0.7555, 0.3021], ["Si", 0.2725, 0.7387, 0.5645], ["O", 0.584, 0.5763, 0.5235], ["O", 0.6906, 0.6825, 0.8212], ["O", 0.3318, 0.0979, 0.7513], ["O", 0.0365, 0.5022, 0.4837], ["Si", 0.9021, 0.6058, 0.3021], ["O", 0.2698, 0.9706, 0.378], ["O", 0.7685, 0.183, 0.6221], ["O", 0.4207, 0.2629, 0.2894], ["O", 0.7431, 0.3936, 0.787], ["O", 0.567, 0.5673, 0.3894], ["Al", 0.0846, 0.8404, 0.8377], ["O", 0.5589, 0.3206, 0.4793], ["O", 0.3845, 0.9, 0.5906], ["O", 0.29, 0.3471, 0.3993], ["O", 0.5198, 0.1413, 0.6426], ["Al", 0.6025, 0.7663, 0.6744], ["O", 0.1646, 0.7529, 0.5287], ["O", 0.6234, 0.8136, 0.7417], ["O", 0.1741, 0.0262, 0.2944], ["Si", 0.0306, 0.3679, 0.5084], ["Si", 0.3925, 0.9587, 0.4116], ["Si", 0.982, 0.4048, 0.365], ["O", 0.7582, 0.0366, 0.3607], ["Si", 0.7648, 0.9321, 0.5046], ["Al", 0.7372, 0.9446, 0.2989], ["O", 0.7598, 0.3438, 0.6928], ["H", 0.4531, 0.9501, 0.2783], ["H", 0.5245, 0.8219, 0.2624], ["H", 0.6322, 0.3113, 0.2051], ["H", 0.2043, 0.0828, 0.1928], ["H", 0.2597, 0.2308, 0.9154], ["H", 0.577, 0.5367, 0.9321], ["H", 0.472, 0.8131, 0.8303], ["H", 0.2711, 0.0399, 0.8749]]}, "structure_after_r2scan": {"lattice_angstrom": [[11.0, 0.0, 0.0], [-5.5, 9.526, 0.0], [0.0, 0.0, 26.602]], "sites_fractional": [["Mo", 0.1294, 0.6393, 0.0611], ["S", 0.797, 0.3063, 0.0024], ["S", 0.7977, 0.3056, 0.1199], ["Mo", 0.2965, 0.9723, 0.061], ["S", 0.9623, 0.6383, 0.0023], ["S", 0.9635, 0.6391, 0.1202], ["Mo", 0.1293, 0.1393, 0.061], ["S", 0.7954, 0.8051, 0.0028], ["S", 0.7966, 0.8062, 0.1203], ["Mo", 0.2961, 0.4736, 0.0611], ["S", 0.9628, 0.1389, 0.0023], ["S", 0.9636, 0.1395, 0.12], ["Mo", 0.4633, 0.8068, 0.0614], ["S", 0.1295, 0.4728, 0.0022], ["S", 0.1295, 0.4728, 0.12], ["Mo", 0.4618, 0.3046, 0.0618], ["S", 0.1288, 0.9714, 0.0024], ["S", 0.1282, 0.971, 0.119], ["Mo", 0.6293, 0.6394, 0.0621], ["S", 0.2969, 0.3068, 0.0028], ["S", 0.2953, 0.3072, 0.1196], ["Mo", 0.7966, 0.9727, 0.0614], ["S", 0.4633, 0.6404, 0.0031], ["S", 0.4623, 0.6398, 0.1204], ["Mo", 0.6301, 0.1396, 0.0611], ["S", 0.2966, 0.806, 0.0024], ["S", 0.296, 0.806, 0.12], ["Mo", 0.7974, 0.4723, 0.0616], ["S", 0.4629, 0.1394, 0.0024], ["S", 0.4632, 0.1381, 0.1198], ["Mo", 0.9618, 0.8044, 0.0611], ["S", 0.6291, 0.4711, 0.0043], ["S", 0.6295, 0.4714, 0.1206], ["Mo", 0.9635, 0.3058, 0.0611], ["S", 0.6301, 0.9729, 0.0025], ["S", 0.6303, 0.9735, 0.1201], ["O", 0.5599, 0.0716, 0.3966], ["O", 0.9427, 0.306, 0.2484], ["O", 0.9469, 0.7512, 0.8739], ["O", 0.8743, 0.2777, 0.526], ["Al", 0.3221, 0.8223, 0.6599], ["O", 0.0163, 0.1866, 0.6248], ["O", 0.2635, 0.9562, 0.6616], ["Si", 0.6864, 0.1923, 0.6684], ["O", 0.2067, 0.6865, 0.6186], ["O", 0.0758, 0.9937, 0.8117], ["Al", 0.8735, 0.0063, 0.4026], ["O", 0.0642, 0.082, 0.4073], ["O", 0.6115, 0.1119, 0.5478], ["Al", 0.4095, 0.1815, 0.4948], ["O", 0.2213, 0.6998, 0.7107], ["Si", 0.3925, 0.445, 0.6752], ["O", 0.0328, 0.3039, 0.3384], ["O", 0.366, 0.6733, 0.5468], ["O", 0.5954, 0.9266, 0.2655], ["O", 0.7669, 0.2342, 0.8553], ["Al", 0.4882, 0.6591, 0.5091], ["O", 0.8228, 0.0481, 0.4574], ["O", 0.2911, 0.1542, 0.2097], ["Si", 0.7713, 0.1558, 0.5627], ["O", 0.7038, 0.7831, 0.317], ["Si", 0.4077, 0.5231, 0.4014], ["Si", 0.1751, 0.2389, 0.4349], ["O", 0.4834, 0.8403, 0.6758], ["O", 0.3495, 0.7974, 0.415], ["Al", 0.9133, 0.0059, 0.6167], ["Al", 0.7747, 0.6265, 0.8689], ["Si", 0.081, 0.8926, 0.6596], ["Si", 0.274, 0.4279, 0.784], ["Al", 0.663, 0.4963, 0.4967], ["O", 0.0248, 0.4301, 0.6452], ["Al", 0.1072, 0.1521, 0.8449], ["O", 0.7797, 0.0163, 0.8102], ["O", 0.2189, 0.1571, 0.8909], ["Al", 0.0418, 0.663, 0.4852], ["O", 0.0904, 0.2975, 0.4661], ["Al", 0.8843, 0.7739, 0.4604], ["Al", 0.6942, 0.8389, 0.8016], ["O", 0.608, 0.8356, 0.4981], ["O", 0.9894, 0.5264, 0.7341], ["O", 0.6523, 0.0944, 0.7155], ["Si", 0.8576, 0.1817, 0.8232], ["O", 0.5357, 0.776, 0.8417], ["O", 0.1901, 0.5175, 0.7858], ["O", 0.6188, 0.6098, 0.906], ["O", 0.895, 0.2719, 0.7696], ["Si", 0.715, 0.6895, 0.3598], ["O", 0.5235, 0.2051, 0.833], ["Si", 0.7118, 0.1589, 0.3692], ["O", 0.9261, 0.4712, 0.3219], ["O", 0.1737, 0.2641, 0.2681], ["O", 0.3884, 0.1377, 0.5583], ["Si", 0.6856, 0.3198, 0.8402], ["Al", 0.5242, 0.6121, 0.8522], ["O", 0.1263, 0.7299, 0.8008], ["O", 0.8161, 0.8134, 0.4043], ["Al", 0.5223, 0.1864, 0.2805], ["Al", 0.5519, 0.9237, 0.7351], ["Al", 0.1845, 0.9954, 0.4313], ["Al", 0.1662, 0.0858, 0.7568], ["O", 0.4037, 0.004, 0.2818], ["O", 0.8456, 0.6046, 0.4815], ["O", 0.9111, 0.0665, 0.28], ["O", 0.872, 0.8722, 0.5067], ["O", 0.2492, 0.1632, 0.4674], ["Al", 0.8199, 0.3569, 0.2636], ["O", 0.2743, 0.966, 0.8531], ["Al", 0.065, 0.5961, 0.6656], ["O", 0.6475, 0.2607, 0.23], ["O", 0.4498, 0.925, 0.7837], ["Si", 0.016, 0.2341, 0.2807], ["O", 0.1845, 0.2494, 0.7845], ["Si", 0.8462, 0.3772, 0.7463], ["O", 0.2688, 0.7636, 0.3224], ["O", 0.3642, 0.602, 0.3595], ["Al", 0.4086, 0.0492, 0.8043], ["Al", 0.3765, 0.1364, 0.6834], ["Si", 0.1431, 0.6268, 0.7636], ["O", 0.3644, 0.4689, 0.734], ["O", 0.0136, 0.7257, 0.6652], ["O", 0.6824, 0.2164, 0.3157], ["O", 0.7201, 0.4496, 0.8765], ["O", 0.1281, 0.3945, 0.5586], ["O", 0.9941, 0.2128, 0.8553], ["O", 0.3604, 0.0185, 0.463], ["O", 0.3977, 0.2989, 0.6731], ["O", 0.37, 0.4706, 0.834], ["O", 0.5298, 0.5909, 0.6606], ["O", 0.0603, 0.8196, 0.4486], ["O", 0.7967, 0.6086, 0.3436], ["O", 0.8338, 0.5234, 0.2509], ["Si", 0.103, 0.3544, 0.6191], ["Si", 0.2728, 0.6783, 0.3692], ["O", 0.0291, 0.9399, 0.6112], ["O", 0.8429, 0.2964, 0.3962], ["O", 0.3929, 0.5664, 0.4566], ["O", 0.8088, 0.0287, 0.5576], ["O", 0.1163, 0.5487, 0.3885], ["Si", 0.2617, 0.1787, 0.269], ["Si", 0.4754, 0.0735, 0.582], ["O", 0.7612, 0.8896, 0.6462], ["O", 0.0755, 0.9876, 0.706], ["Al", 0.2182, 0.897, 0.3111], ["O", 0.2591, 0.4208, 0.6426], ["O", 0.0416, 0.7582, 0.3006], ["Si", 0.28, 0.7446, 0.5635], ["O", 0.593, 0.5852, 0.5226], ["O", 0.6956, 0.685, 0.8211], ["O", 0.3372, 0.1008, 0.7502], ["O", 0.0436, 0.5083, 0.4842], ["Si", 0.9073, 0.6092, 0.3017], ["O", 0.2756, 0.9743, 0.378], ["O", 0.7732, 0.1847, 0.622], ["O", 0.4233, 0.2663, 0.2905], ["O", 0.7502, 0.3988, 0.7861], ["O", 0.5729, 0.5721, 0.3882], ["Al", 0.091, 0.8432, 0.8367], ["O", 0.5648, 0.3267, 0.4805], ["O", 0.3938, 0.9049, 0.5899], ["O", 0.2962, 0.3515, 0.3981], ["O", 0.5253, 0.1447, 0.6421], ["Al", 0.6088, 0.7693, 0.6736], ["O", 0.1725, 0.7606, 0.528], ["O", 0.6295, 0.816, 0.7408], ["O", 0.1768, 0.0299, 0.2961], ["Si", 0.039, 0.3738, 0.5083], ["Si", 0.3981, 0.9623, 0.4117], ["Si", 0.9869, 0.4081, 0.3643], ["O", 0.764, 0.0408, 0.3595], ["Si", 0.7706, 0.9379, 0.5033], ["Al", 0.7423, 0.9488, 0.2976], ["O", 0.7652, 0.3474, 0.692], ["H", 0.456, 0.9534, 0.2778], ["H", 0.5334, 0.8292, 0.2574], ["H", 0.6336, 0.317, 0.2053], ["H", 0.2161, 0.0687, 0.1957], ["H", 0.2575, 0.2262, 0.9171], ["H", 0.5864, 0.5417, 0.933], ["H", 0.474, 0.8123, 0.8318], ["H", 0.2776, 0.042, 0.8742]]}, "definitions": "The barrier for holes is the channel's valence edge less the insulator's, and that for electrons is the insulator's conduction edge less the channel's. By our own rule, the glass's valence edge passes over one filled level for every 20 anions, which in oxides usually puts it 0.2 to 0.7 eV under the highest, and with nitrogen can put it further. Its conduction edge passes over up to as many empty levels that are spread over fewer than ten atoms.", "run_times": ["r²SCAN and HSE06 on the channel in our DFT code, 2 runs (3 to 12 atoms): 8 to 30 s each on 16 vCPUs (AMD EPYC, Intel Xeon).", "melt, quench and vibrations of the glass with PET-MAD, 6 runs (121 atoms): 1,973 to 2,787 s each on 4 vCPUs (AMD EPYC).", "r²SCAN relaxation of the glass in our DFT code, 6 runs (121 atoms): 88 to 274 s each on 16 vCPUs (AMD EPYC).", "levels of the glass in our DFT code, once with HSE06 and twice with dielectric-dependent PBE0, 6 runs (121 atoms): 221 to 248 s each on 16 vCPUs (AMD EPYC).", "melt and quench of the film with PET-MAD, 16 runs (144 atoms): 880 to 1,830 s each on 4 vCPUs (AMD EPYC, Intel Xeon).", "relaxation of the sheet on the film with PET-MAD and D3, 16 runs (180 atoms): 346 to 1,349 s each on 4 vCPUs (AMD EPYC, Intel Xeon).", "r²SCAN+rVV10 relaxation of the stack in our DFT code, 16 runs (180 atoms): 44 to 125 s each on 16 vCPUs (AMD EPYC, Intel Xeon)."]}